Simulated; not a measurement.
{"film": "Rh", "face": "Rh(100)", "precursor": "Rh(CH2CHCHCH2)Cp", "co_reactants": ["CH3OH"], "abbreviations": {"CpH": "cyclopentadiene, C5H6", "Cp": "cyclopentadienyl, C5H5"}, "about": "A calculated cycle of thermal atomic layer deposition (ALD), in growth on one face of the film itself, so it says nothing of nucleation on another material. Its values are calculated, and use a measurement only where they say so. The precursor and the process may never have been tried, and volatility wasn't calculated. * marks an adsorbed species, (g) a gas and (s) a solid. Formulas show which atoms are joined, and no multiple bonds.", "caveat": "In rev-vdW-DF2's tests of this slab with Cl, CO and an adatom, a finer k-mesh than the energies' moved an energy of adsorption by up to 0.01 eV (0.6%), a wider cell (where the site was the same) by 0.007 eV (0.4%), and more held layers by 0.02 eV (1.1%), where the percentages are of those energies' mean size.", "series": ["Thermal ALD on Rh(100) with CH3OH, in which the metal's precursor changes", "Thermal ALD on Rh(100) from Rh(CH2CHCHCH2)Cp, in which the co-reactant changes", "Thermal ALD from Rh(CH2CHCHCH2)Cp and CH3OH, in which the film or its face changes"], "conditions": "Rh(CH2CHCHCH2)Cp at 10 Pa for 2 s, then CH3OH at 100 Pa for 10 s, each followed by 5 s in vacuum.", "method": {"slab": "The slab was cut from the crystal at rev-vdW-DF2's lattice (a = 3.811 Å), and is 7.6 Å thick, with its lowest 60% of atoms held. In rev-vdW-DF2 its surface energy is 14% above that of the lowest face that was tried, (111).", "dft": "Plane-wave PAW DFT in our DFT code. Each adsorbed fragment and each step was calculated alone on a slab about 11 to 14 Å wide. Learned potentials proposed poses and paths, and rev-vdW-DF2 gave the structures and the adsorbates' harmonic vibrations. r²SCAN+rVV10, optB88-vdW and RPBE are single points on those. optB88-vdW is close kin to rev-vdW-DF2, so their agreement shows little. RPBE has no dispersion, and can leave a molecule unbound on those structures, which acts as a false barrier to its landing, so its kinetics means little for bulky precursors.", "network": "The steps were listed by rule: the loss of each ligand, the scissions of small fragments, chosen transfers of H and of ligands, and the ways to volatile products. A step outside that list may be faster. A metal complex or silane that any of our cycles doses is taken only in the pose in which it lands, even where a step makes it on the face. Some have a form that is lower by 0.2 to about 2 eV, so such a step can be far too slow. A larger ligand breaks down only by the one or two routes that a rough search with the learned potential PET-MAD found easiest, and takes H in one order. That choice matters: for one Ru precursor, adding other cycles' carbon fragments cut the growth 7 to 600 times, and the precursor's own deposition thousands of times.", "rates": "Harmonic transition-state theory, on the adsorbates' own modes less a saddle's lowest, with those under 50 cm⁻¹ raised to that, and ideal gases with their full entropy. There's no tunnelling, and equivalent paths count once. Diffusion and a molecule's landing in its adsorbed state are assumed to have no barrier. An atom joins or leaves a solid, with no barrier, as a bare adatom. On a flat face a lone one usually lies well above the solid, so the last ligand may leave more easily at a real step or island. A metal atom can also do so with one of the face's O, as at a kink, and in a further run with one halogen. Either can give etching, which may or may not be real. Where DFT's layers of a compound film's own elements, or of Al or Zn, gather into islands, atoms also pass straight between those and the solids, which can speed etching as well as growth, though a step's values are a lone adatom's. Other atoms first have to leave theirs.", "simulation": "Our own mean-field rate equations, with 15 sites a nm² and nothing fitted to measurements, ran from the clean face for up to 100 cycles. Residues can go on building up for thousands, so even a growth that isn't marked as still changing may later fall, or stop. By-products never return, one with a metal, Si or B but no C or H leaves no faster than its vapour pressure in that functional allows (where it isn't also a reactant, and the calculated solids and 100 Pa of O2 can make it up; RPBE's is often many powers of ten above the others', and can give false etching), and the face keeps its structure. In a cycle, residues stay on top and block the face, and a solid that their chemical potentials favour is only noted. The precursor was also run by itself, on the steps that all its cycles on this face share, and once more with its metal's carbides, nitrides, oxides and phosphides free to grow and one atomic layer of the film within reach. Any carbon of its own can also become graphite, with no barrier, in a third such run, and in no other. In those three its own O, and its N except on a nitride, are crowded as its other fragments are. No other solid has a surface of its own, so the model can miss the growth of an oxide that ends a real window. The cycles ended sooner only where they repeated exactly, or were very slow to integrate. Any others are marked as still changing if their deposit varied by over 5% plus 0.005 atoms a nm² in the last 30, unless they swing. A swing's mean can depend on the time steps. Bare foreign adatoms that are under 1e-20 a site name no solid, unless the face also holds islands of them, or bare carbon chains.", "crowding": "A fragment's binding weakens as in DFT's layers of it, or of one with the same two or more atoms other than H, and steeply beyond the densest, which a small cell can make too sharp for a large ligand. Any other, and NH3, is raised by the layer's spreading pressure times its van der Waals footprint, and if it's volatile by at most its binding. Any attraction in DFT's layers is left out, unless single atoms gather into islands. A gas with a calculated vapour pressure counts as volatile above 1e-4 Pa, a sharp switch that can itself start or stop the growth. Only this cycle's own layers lend their curves, so another cycle on this face may crowd the same fragment differently. A molecule that may lie on top of the layer takes almost no room, so one that evaporates slowly can pile up past a layer. A metal complex's saddle is raised as its reactants are, and any other by the mean of its two sides. There are no hydrogen bonds between unlike species, so NH3 and H2O are hindered too much. In 5678 of our rev-vdW-DF2 calculations of a fragment or a saddle in a layer of another, made after this rule was chosen, the mean rise was 0.52 eV, and 0.80 eV by this rule, whose mean error was 0.50 eV (77% of the rises' mean size). 40% of those layers were of O, CO, Cl or F, and 75% on pure metals. A full layer can jam, since a step's products need their whole size in it, which can give a false lack of growth. Growth can be very sensitive to those sizes: making one residue 7% smaller cut one cycle's a hundredfold, and giving fragments that differ only in H their own sizes, in place of one, moved some onsets by over 200 K, in several functionals alike. The model also assumes that H crowds only H, that bare metal atoms crowd only each other, that a co-reactant's own O, N, halogen, Si, B, Al or Zn species crowd only each other (but for O beside a halide or oxide precursor), and that all the rest crowd each other. In DFT's layers those groups do crowd each other. The assumption stands in for a real layer's defects and for reactions on top of it, so the groups' amounts can add up to more than a real face holds. One further run has a single group. Where a layer was calculated in two cells, and its lone fragment binds more strongly in the wider one than in the narrower, that gain is left out, as is any smaller repulsion."}, "checks_against_measurements": ["This model missed our pass mark against published processes (70% of each outcome right, and temperatures within 50 K, better than guessing their median and 75% in order). So did an earlier version, whose cases guided its changes. It ran at its own doses, on flat faces, and is fitted to no case, but wasn't built blind to any. Growth counted, self-limited or not, at any temperature that the paper tried, unless one foreign solid stayed favoured. The figures are rev-vdW-DF2's. Its new cases are too few for a pass. Of 6 processes that grew the metal, it grew it in 3, but all of those are just old cases with one more dose. In 6 that grew an oxide or a nitride, it grew no metal, but nothing else either. For 7 precursors, its temperatures of decomposition were a mean 219 K from the published ones (42% of the absolute temperature; +162 K with its sign), or 120 K (23%; +40 K) if their carbon can become graphite, against 85 K for guessing their median. Many of the published ones are only upper bounds, and one is disputed. On the old cases, which are no test of the changes, it grew the metal in 19 of the 24 that did (RPBE in 4, and rev-vdW-DF2 in 2 if every adsorbate crowds every other), and wrongly in 3 of the 11 that didn't. It was off by 78 K (16%; +58 K) in 18 lowest reported temperatures of growth, against 47 K for guessing, and by 267 K (50%; +255 K) in 8 of decomposition, or 126 K (24%; +37 K) with graphite, against 86 K. Temperatures outside 50 to 650 °C count as those ends, and without graphite 9 of the 15 precursors didn't decompose below 650 °C. Most of the processes that grew the metal burn the ligands of Ru, Rh or Ir, and none confirms the model's growth from a chloride, or of a silicide or an aluminide.", "The model also missed our pass mark on published processes for Co, Cu, Ni, Pt, W and four nitrides, with no silicide or aluminide among them. They were listed beforehand, but the model was then changed after runs on closely related cycles, and a few weren't calculated. In rev-vdW-DF2 it grew the metal in 13 of 15 that did (7 if every adsorbate crowds every other, and 4 in RPBE), though two of those were only a Cu precursor's own decomposition. The count stayed at 13 until more of nitrogen's steps were added, which made it 14, but that came after these results had been seen, so the gain is no test. It grew the metal in just 2 of 12 more that had been set aside as poorer tests. It grew a conducting nitride in 2 of 10 that did, and only from 450 °C. Of 28 that gave an oxide, another nitride or nothing, it wrongly grew the conductor in 11 (4 with that crowding), and nothing in 14. With O₂ or O₃ as the only co-reactant, all 12 processes of Co, Cu, Ni and W really gave oxides, but it gave the metal in 7. It was off by a mean 122 K (23% of the absolute temperature; +89 K with its sign) in 11 lowest reported temperatures of growth, most of all on the nitrides, against 79 K for guessing their median. In 11 temperatures of decomposition, many only bounds and none on Cu or Ni, it was off by 264 K (51%; +264 K), or 135 K (26%; +84 K) with graphite, against 66 K. Those figures count as 650 °C the 2 that didn't grow below that, and the 7 that didn't decompose (1 with graphite).", "Against the tabulated enthalpies of 26 whole reactions of 12 precursors (halides, carbonyls and RuO₄), for each molecule of precursor, the mean absolute error was 1.57 eV (47% of the mean size) in rev-vdW-DF2, 1.59 (47%) in r²SCAN+rVV10, 1.94 (57%) in optB88-vdW and 1.76 (52%) in RPBE. Every one was too far uphill in every method, so the methods' spread doesn't show this error. VASP repeated three of them in all but RPBE, and was a further 0.05 to 0.36 eV uphill (2% to 13% of the error). In rev-vdW-DF2, 93 differences between them of over 0.3 eV (5.1 on average) were 15% off, and 95% had the right sign. So rev-vdW-DF2 missed our pass mark (0.5 eV and 15%). For 3 that burn two precursors' ligands, the mean absolute error was 5.53 eV (8.9% of the mean size) in rev-vdW-DF2, 4.46 (7.1%) in r²SCAN+rVV10, 5.67 (9.1%) in optB88-vdW and 4.88 (7.8%) in RPBE. So rev-vdW-DF2 missed our pass mark (the same).", "Against 15 barriers of small molecules on Ru, Rh, Ir and NiAl, derived from measurements (three are those of functionals that match molecular beams, one of them RPBE), the mean absolute error was 0.41 eV (46% of the mean size) in rev-vdW-DF2, 0.50 (55%) in r²SCAN+rVV10, 0.35 (39%) in optB88-vdW and 0.16 (18%) in RPBE. On average rev-vdW-DF2 put the 7 from the gas 0.56 eV (77%) too low, the 5 splittings on the surface 0.29 eV (31%) too low and the 3 recombinations 0.28 eV (22%) too high. In rev-vdW-DF2, 29 differences between them of over 0.2 eV (0.87 on average) were 58% off, and 86% had the right sign. So rev-vdW-DF2 missed our pass mark (0.2 eV and 25%, with differences under 50% off and 85% right in sign). RPBE met it. Trends between faces are barely tested. No measured case had a halogen, a precursor or a large ligand, or was on Mo or a silicide.", "Against 9 binding energies of H, O and small molecules on Ru, Rh and Ir, derived from measurements, the mean absolute error was 0.33 eV (29% of the mean size) in rev-vdW-DF2, 0.49 (43%) in r²SCAN+rVV10, 0.33 (29%) in optB88-vdW and 0.29 (25%) in RPBE. In rev-vdW-DF2, all of them were too strong. RPBE's error is mostly that of NH₃ and two alkanes, which it binds too weakly or not at all. In rev-vdW-DF2, 7 differences between them of over 0.2 eV (0.61 on average) were 25% off, and 100% had the right sign. So rev-vdW-DF2 missed our pass mark (0.2 eV and 25%, with differences under 50% off and 85% right in sign). Trends between faces are barely tested. No measured case had a halogen, a precursor or a large ligand, or was on Mo or a compound."], "this_network": {"fragments": 84, "steps": {"with a saddle": 118, "with no saddle on their lowest proposed path": 1, "with an estimated top": 1}, "layers": 13}, "how_steps_are_given": "Each functional's list is the reaction energy and the barrier (electronic, in eV), and log10 of the rate constant per second at 200, 300 and 400 °C. All are for the bare face, and count from reactants that lie apart, so crowding changes them. A rate is the constant times each reactant's coverage, and a landing's is for one site at its dose's pressure. The bonds and the prefactor are rev-vdW-DF2's, and the prefactor goes with the electronic barrier at 300 °C. The lists of fastest steps rank only scissions, chosen transfers and desorption, and not additions or most other reverse steps, which may be faster.", "cycle": {"simulation": "rev-vdW-DF2's at 400 °C", "outcome": "no growth of Rh, with solid C favoured", "route": "A closed route for one unit of film, which doesn't run at any useful rate. It's pieced together from the commonest steps in any of that simulation's cycles, with a preference for taking up a co-reactant and for ordinary by-products.", "net": {"reaction": "Rh(CH2CHCHCH2)Cp(g) + 1/2 CH3OH(g) → Rh(s) + CpH(g) + CH2CHCHCH2(g) + 1/2 HCHO(g)", "electronic energy, and free energy at 200, 300 and 400 °C with each gas at 1 bar, in eV": {"rev-vdW-DF2": [0.45, -0.5, -0.86], "r²SCAN+rVV10": [0.66, -0.3, -0.48, -0.65], "optB88-vdW": [0.33, -0.62, -0.8, -0.98], "RPBE": [0.33, -0.62, -0.8, -0.98]}, "by_other_methods": {"about": "Enthalpy at 298 K, partly from measurement. The gases and the solid's free atoms are in each method, in Gaussians, with rev-vdW-DF2's vibrations. The atoms condense by their elements' measured enthalpies of sublimation (CRC Handbook, 2000), and a compound forms from its elements in rev-vdW-DF2. It has no spin–orbit coupling, whose lowering of a heavy atom would put deposition further downhill. No rate or simulation uses it. Against the tabulated enthalpies of 12 reductions of gaseous halides and oxides by H₂, the mean absolute error was 0.46 eV (20% of the mean size) in ωB97M-V, 0.55 (23%) in ωB97M(2) and 0.35 (15%) in CCSD(T). So ωB97M-V missed our pass mark (0.5 eV and 15%). On the 26 reactions by which the slabs' methods were checked, the mean absolute error was 0.72 eV (21% of the mean size) in ωB97M-V, 0.85 (25%) in ωB97M(2) and 0.32 (9.4%) in CCSD(T). On the 3 that burn ligands, the mean absolute error was 1.68 eV (2.7% of the mean size) in ωB97M-V, 1.68 (2.7%) in ωB97M(2) and 0.32 (2.1%) in CCSD(T) (on the 1 that gave a value). No scored case had Rh or Ir.", "enthalpy_at_25_°C_eV": {"CCSD(T)": 0.45, "ωB97M-V": 0.01, "ωB97M(2)": 0.74}}}, "doses": [{"dose": "Rh(CH2CHCHCH2)Cp", "sum": "Rh(CH2CHCHCH2)Cp(g) + CHC* → Rh(s) + CpH(g) + CH2CHCHCH2(g) + 2 C*", "steps": [{"step": "Rh(CH2CHCHCH2)Cp(g) → Rh(CH2CHCHCH2)(Cp)*", "rev-vdW-DF2": [-3.98, 0.0, 3.7, 3.7, 3.7], "r²SCAN+rVV10": [-4.63, 0.0, 3.7, 3.7, 3.7], "optB88-vdW": [-3.82, 0.0, 3.7, 3.7, 3.7], "RPBE": [-1.25, 0.0, 3.7, 3.7, 3.7]}, {"step": "Rh(CH2CHCHCH2)(Cp)* → Rh(CH2CHCHCH2)* + (Cp)*", "rev-vdW-DF2": [-0.76, 4.9, 6.3, 7.3], "r²SCAN+rVV10": [-0.73, 0.72, 4.5, 6.0, 7.0], "optB88-vdW": [-0.87, 0.59, 5.9, 7.1, 8.0], "RPBE": [-1.05, 0.46, 7.3, 8.3, 9.0], "bonds_at_the_saddle": "Rh–C 3.06 Å", "log10_prefactor": 12.3}, {"step": "Rh(CH2CHCHCH2)* → Rh* + CH2CHCHCH2*", "rev-vdW-DF2": [-0.13, 0.29, 9.5, 10.1, 10.4], "r²SCAN+rVV10": [-0.14, 0.25, 9.9, 10.4, 10.7], "optB88-vdW": [-0.15, 0.29, 9.6, 10.1, 10.5], "RPBE": [-0.02, 0.46, 7.7, 8.6, 9.2], "bonds_at_the_saddle": "Rh–C 3.21 Å", "log10_prefactor": 12.6}, {"step": "CH2CHCHCH2* → CH2CHCHCH2(g)", "rev-vdW-DF2": [2.72, 2.72, -10.7, -5.7, -2.3], "r²SCAN+rVV10": [3.12, 3.12, -15.0, -9.3, -5.3], "optB88-vdW": [2.64, 2.64, -9.8, -5.0, -1.7], "RPBE": [1.38, 1.38, 3.5, 6.0, 7.7], "log10_prefactor": 18.2}, {"step": "CHC* → C2* + H*", "rev-vdW-DF2": [0.84, 1.5, -1.5, 1.1, 2.9], "r²SCAN+rVV10": [0.73, 1.49, -1.4, 1.2, 3.0], "optB88-vdW": [0.82, 1.49, -1.4, 1.1, 3.0], "RPBE": [0.9, 1.55, -2.1, 0.6, 2.5], "bonds_at_the_saddle": "C–H 1.63 Å", "log10_prefactor": 14.3}, {"step": "(Cp)* + H* → CpH*", "rev-vdW-DF2": [0.73, 0.92, 2.6, 4.4, 5.6], "r²SCAN+rVV10": [0.81, 0.98, 2.0, 3.8, 5.1], "optB88-vdW": [0.69, 0.95, 2.3, 4.1, 5.4], "RPBE": [0.64, 0.89, 2.9, 4.6, 5.8], "bonds_at_the_saddle": "C–H 1.33 Å", "log10_prefactor": 12.5}, {"step": "CpH* → CpH(g)", "rev-vdW-DF2": [2.64, 2.64, -10.1, -5.2, -1.8], "r²SCAN+rVV10": [3.05, 3.05, -14.4, -8.8, -4.9], "optB88-vdW": [2.53, 2.53, -8.9, -4.2, -1.0], "RPBE": [1.14, 1.14, 5.9, 8.0, 9.4], "log10_prefactor": 18.0}, {"step": "C2* → 2 C*", "rev-vdW-DF2": [-1.88, 0.79, 4.3, 5.7, 6.7], "r²SCAN+rVV10": [-2.01, 0.79, 4.3, 5.7, 6.7], "optB88-vdW": [-1.68, 0.91, 3.0, 4.6, 5.8], "RPBE": [-1.75, 0.85, 3.7, 5.2, 6.3], "bonds_at_the_saddle": "C–C 1.80 Å", "log10_prefactor": 12.7}, {"step": "Rh* → Rh(s)", "reaction_energy_eV": {"rev-vdW-DF2": -0.83, "r²SCAN+rVV10": -0.84, "optB88-vdW": -0.76, "RPBE": -0.67}}]}, {"dose": "CH3OH", "sum": "1/2 CH3OH(g) + 2 C* → 1/2 HCHO(g) + CHC*", "steps": [{"step": "CH3OH(g) → CH3OH*", "times": "1/2", "rev-vdW-DF2": [-0.67, 0.0, 5.2, 5.1, 5.1], "r²SCAN+rVV10": [-0.83, 0.0, 5.2, 5.1, 5.1], "optB88-vdW": [-0.71, 0.0, 5.2, 5.1, 5.1], "RPBE": [-0.08, 0.0, 2.6, 2.7, 2.8]}, {"step": "CH3OH* → CH3O* + H*", "times": "1/2", "rev-vdW-DF2": [-0.36, 0.46, 9.4, 9.9, 10.3], "r²SCAN+rVV10": [-0.49, 0.46, 9.4, 9.9, 10.3], "optB88-vdW": [-0.35, 0.52, 8.9, 9.5, 9.9], "RPBE": [-0.13, 7.1, 8.0, 8.6], "bonds_at_the_saddle": "O–H 1.33 Å", "log10_prefactor": 14.0}, {"step": "CH3O* → HCHO* + H*", "times": "1/2", "rev-vdW-DF2": [-0.36, 0.51, 8.5, 9.2, 9.7], "r²SCAN+rVV10": [-0.49, 0.47, 8.9, 9.5, 10.0], "optB88-vdW": [-0.22, 0.6, 7.6, 8.4, 9.1], "RPBE": [-0.09, 0.67, 6.8, 7.8, 8.5], "bonds_at_the_saddle": "C–H 1.60 Å", "log10_prefactor": 13.7}, {"step": "HCHO* → HCHO(g)", "times": "1/2", "rev-vdW-DF2": [1.52, 1.52, 1.5, 4.2, 6.1], "r²SCAN+rVV10": [1.85, 1.85, -2.1, 1.3, 3.6], "optB88-vdW": [1.44, 1.44, 2.3, 4.9, 6.7], "RPBE": [0.63, 0.63, 10.9, 12.0, 12.7], "log10_prefactor": 17.6}, {"step": "2 C* → C2*", "rev-vdW-DF2": [1.88, 2.67, -15.5, -10.6, -7.1], "r²SCAN+rVV10": [2.01, 2.8, -16.9, -11.7, -8.0], "optB88-vdW": [1.68, 2.59, -14.7, -9.9, -6.5], "RPBE": [1.75, 2.6, -14.7, -9.9, -6.5], "bonds_at_the_saddle": "C–C 1.80 Å", "log10_prefactor": 12.9}, {"step": "C2* + H* → CHC*", "rev-vdW-DF2": [-0.84, 0.66, 5.7, 6.9, 7.8], "r²SCAN+rVV10": [-0.73, 0.76, 4.6, 6.1, 7.1], "optB88-vdW": [-0.82, 0.67, 5.6, 6.8, 7.7], "RPBE": [-0.9, 0.65, 5.8, 7.0, 7.8], "bonds_at_the_saddle": "C–H 1.63 Å", "log10_prefactor": 12.7}]}]}, "competing_reactions": {"fastest_steps_of_each_reactant_and_ligand": {"Rh(CH2CHCHCH2)(Cp)*": [{"step": "Rh(CH2CHCHCH2)(Cp)* → Rh(cyclo[CCHCHCHCH])(CH2CHCHCH2)* + H*", "rev-vdW-DF2": [-0.65, 0.47, 8.6, 9.3, 9.9], "r²SCAN+rVV10": [-0.67, 0.42, 9.1, 9.8, 10.2], "optB88-vdW": [-0.7, 0.51, 8.1, 8.9, 9.5], "RPBE": [-0.8, 0.52, 8.1, 8.9, 9.5], "bonds_at_the_saddle": "C–H 1.54 Å", "log10_prefactor": 13.5}, {"step": "Rh(CH2CHCHCH2)(Cp)* → Rh(CH2CHCHCH)(Cp)* + H*", "rev-vdW-DF2": [-0.36, 0.69, 6.1, 7.3, 8.2], "r²SCAN+rVV10": [-0.4, 0.7, 6.1, 7.3, 8.2], "optB88-vdW": [-0.32, 0.72, 5.8, 7.1, 8.0], "RPBE": [-0.17, 0.61, 7.0, 8.0, 8.8], "bonds_at_the_saddle": "C–H 1.57 Å", "log10_prefactor": 13.4}, {"step": "Rh(CH2CHCHCH2)(Cp)* → Rh(Cp)* + CH2CHCHCH2*", "rev-vdW-DF2": [-0.45, 0.67, 5.8, 7.0, 7.9], "r²SCAN+rVV10": [-0.36, 0.67, 5.7, 7.0, 7.9], "optB88-vdW": [-0.63, 0.65, 6.0, 7.2, 8.1], "RPBE": [-1.22, 0.6, 6.6, 7.7, 8.5], "bonds_at_the_saddle": "Rh–C 3.08 Å", "log10_prefactor": 12.9}, {"step": "Rh(CH2CHCHCH2)(Cp)* → Rh(CH2CHCHCH2)Cp(g)", "rev-vdW-DF2": [3.98, 3.98, -25.3, -17.7, -12.4], "r²SCAN+rVV10": [4.63, 4.63, -32.2, -23.4, -17.3], "optB88-vdW": [3.82, 3.82, -23.6, -16.3, -11.2], "RPBE": [1.25, 1.25, 3.8, 6.3, 8.0], "log10_prefactor": 17.3}], "CH3OH*": [{"step": "CH3OH* → CH3OH(g)", "rev-vdW-DF2": [0.67, 0.67, 9.3, 10.3, 11.1], "r²SCAN+rVV10": [0.83, 0.83, 7.6, 9.0, 9.9], "optB88-vdW": [0.71, 0.71, 8.9, 10.0, 10.7], "RPBE": [0.08, 0.08, 13.0, 13.1, 13.1], "log10_prefactor": 16.2}, {"step": "CH3OH* → CH3O* + H*", "values": "as above"}, {"step": "CH3OH* → CH2OH* + H*", "rev-vdW-DF2": [-0.23, 0.48, 8.1, 8.7, 9.1], "r²SCAN+rVV10": [-0.34, 0.43, 8.6, 9.1, 9.5], "optB88-vdW": [-0.16, 0.58, 7.0, 7.8, 8.4], "RPBE": [0.04, 0.72, 5.6, 6.6, 7.4], "bonds_at_the_saddle": "C–H 1.45 Å", "log10_prefactor": 12.9}], "CH2CHCHCH2*": [{"step": "CH2CHCHCH2* → CH2CHCHCH* + H*", "rev-vdW-DF2": [0.01, 0.51, 8.5, 9.3, 9.8], "r²SCAN+rVV10": [-0.07, 0.48, 8.9, 9.5, 10.0], "optB88-vdW": [0.09, 0.6, 7.5, 8.4, 9.1], "RPBE": [0.16, 0.65, 7.1, 8.0, 8.7], "bonds_at_the_saddle": "C–H 1.62 Å", "log10_prefactor": 13.7}, {"step": "CH2CHCHCH2* → CH2CHCHCH2(g)", "values": "as above"}], "(Cp)*": [{"step": "(Cp)* → CHCHCHCHCH*", "rev-vdW-DF2": [0.54, 1.02, 2.1, 3.9, 5.2], "r²SCAN+rVV10": [0.43, 1.01, 2.1, 3.9, 5.2], "optB88-vdW": [0.61, 1.06, 1.7, 3.6, 4.9], "RPBE": [0.67, 1.07, 1.6, 3.5, 4.8], "bonds_at_the_saddle": "C–C 2.03 Å", "log10_prefactor": 12.8}, {"step": "(Cp)* → cyclo[CCHCHCHCH]* + H*", "rev-vdW-DF2": [0.83, 1.32, 0.3, 2.5, 4.1], "r²SCAN+rVV10": [0.79, 1.3, 0.5, 2.7, 4.2], "optB88-vdW": [0.85, 1.41, -0.7, 1.7, 3.4], "RPBE": [0.87, 1.39, -0.4, 1.9, 3.6], "bonds_at_the_saddle": "C–H 1.68 Å", "log10_prefactor": 14.1}]}, "the_precursor_alone": {"about": "One dose and purge of the precursor on the clean face at 400 °C, in rev-vdW-DF2's simulation.", "gases_given_off_less_taken_up_per_nm2": {"H2(g)": 6.8, "Rh(CH2CHCHCH2)Cp(g)": -1.7, "CH2CHCHCH2(g)": 0.18, "C2H2(g)": 0.085}, "left_on_each_nm2": {"C*": 8.2, "CCHCHCHC*": 1.2}, "one_of_its_routes": "Rh(CH2CHCHCH2)Cp(g) → Rh(s) + CCHCHCHC* + 4 H2(g) + 4 C*", "steps": [{"step": "Rh(CH2CHCHCH2)Cp(g) → Rh(CH2CHCHCH2)(Cp)*", "values": "as above"}, {"step": "Rh(CH2CHCHCH2)(Cp)* → Rh(cyclo[CCHCHCHCH])(CH2CHCHCH2)* + H*", "values": "as above"}, {"step": "Rh(cyclo[CCHCHCHCH])(CH2CHCHCH2)* → Rh(CH2CHCHCH2)* + cyclo[CCHCHCHCH]*", "rev-vdW-DF2": [0.72, 0.82, 3.9, 5.4, 6.5], "r²SCAN+rVV10": [0.73, 0.81, 4.0, 5.5, 6.5], "optB88-vdW": [0.83, 3.8, 5.3, 6.4], "RPBE": [0.62, 0.79, 4.2, 5.7, 6.7], "bonds_at_the_saddle": "Rh–C 2.96 Å", "log10_prefactor": 12.6}, {"step": "Rh(CH2CHCHCH2)* → Rh(CH2CHCHCH)* + H*", "rev-vdW-DF2": [-0.05, 0.46, 9.4, 10.1, 10.5], "r²SCAN+rVV10": [-0.14, 0.42, 9.9, 10.4, 10.8], "optB88-vdW": [0.05, 0.55, 8.5, 9.3, 9.8], "RPBE": [0.14, 0.6, 8.0, 8.8, 9.5], "bonds_at_the_saddle": "C–H 1.63 Å", "log10_prefactor": 14.1}, {"step": "cyclo[CCHCHCHCH]* → cyclo[CCCHCHCH]* + H*", "rev-vdW-DF2": [0.1, 0.6, 7.9, 8.9, 9.5], "r²SCAN+rVV10": [0.03, 0.58, 8.0, 9.0, 9.6], "optB88-vdW": [0.14, 0.66, 7.3, 8.3, 9.1], "RPBE": [0.1, 0.61, 7.8, 8.7, 9.4], "bonds_at_the_saddle": "C–H 1.64 Å", "log10_prefactor": 14.1}, {"step": "Rh(CH2CHCHCH)* → Rh* + CH2CHCHCH*", "rev-vdW-DF2": [-0.07, 0.3, 9.1, 9.7, 10.1], "r²SCAN+rVV10": [-0.06, 0.28, 9.3, 9.9, 10.2], "optB88-vdW": [-0.11, 0.3, 9.2, 9.7, 10.1], "RPBE": [-0.01, 0.44, 7.7, 8.5, 9.1], "bonds_at_the_saddle": "Rh–C 3.21 Å", "log10_prefactor": 12.4}, {"step": "cyclo[CCCHCHCH]* → CCHCHCHC*", "rev-vdW-DF2": [-0.73, 0.91, 4.8, 6.5, 7.7], "r²SCAN+rVV10": [-0.91, 0.99, 4.0, 5.8, 7.1], "optB88-vdW": [-0.63, 0.83, 5.7, 7.2, 8.3], "RPBE": [-0.59, 0.69, 7.2, 8.4, 9.3], "bonds_at_the_saddle": "C–C 2.07 Å", "log10_prefactor": 14.5}, {"step": "CH2CHCHCH* → CH2CHCCH* + H*", "rev-vdW-DF2": [-0.34, 0.28, 11.5, 11.7, 12.0], "r²SCAN+rVV10": [-0.44, 0.25, 11.8, 12.0, 12.2], "optB88-vdW": [-0.25, 0.38, 10.4, 10.9, 11.2], "RPBE": [-0.21, 0.38, 10.4, 10.8, 11.2], "bonds_at_the_saddle": "C–H 1.54 Å", "log10_prefactor": 14.2}, {"step": "CH2CHCCH* → CHCHCCH* + H*", "rev-vdW-DF2": [-0.12, 0.36, 10.2, 10.7, 11.1], "r²SCAN+rVV10": [-0.18, 0.34, 10.4, 10.9, 11.2], "optB88-vdW": [-0.07, 0.43, 9.5, 10.2, 10.6], "RPBE": [-0.03, 0.44, 9.4, 10.1, 10.5], "bonds_at_the_saddle": "C–H 1.62 Å", "log10_prefactor": 13.9}, {"step": "CHCHCCH* → CHCCHC* + H*", "rev-vdW-DF2": [0.1, 0.7, 6.9, 8.0, 8.8], "r²SCAN+rVV10": [0.03, 0.67, 7.2, 8.3, 9.1], "optB88-vdW": [0.21, 0.79, 6.0, 7.3, 8.2], "RPBE": [0.15, 0.74, 6.5, 7.7, 8.5], "bonds_at_the_saddle": "C–H 1.58 Å", "log10_prefactor": 14.2}, {"step": "CHCCHC* → CHCCH* + C*", "rev-vdW-DF2": [-0.34, 0.83, 4.8, 6.3, 7.3], "r²SCAN+rVV10": [-0.46, 0.79, 5.1, 6.6, 7.6], "optB88-vdW": [-0.3, 0.9, 4.0, 5.6, 6.8], "RPBE": [-0.29, 0.9, 4.0, 5.6, 6.8], "bonds_at_the_saddle": "C–C 1.89 Å", "log10_prefactor": 13.5}, {"step": "CHCCH* → CHC* + CH*", "rev-vdW-DF2": [-0.73, 0.86, 4.3, 5.8, 6.9], "r²SCAN+rVV10": [-0.85, 0.86, 4.3, 5.8, 6.9], "optB88-vdW": [-0.63, 0.95, 3.4, 5.1, 6.3], "RPBE": [0.93, 3.6, 5.2, 6.4], "bonds_at_the_saddle": "C–C 1.79 Å", "log10_prefactor": 13.4}, {"step": "CHC* → CH* + C*", "rev-vdW-DF2": [-0.84, 1.13, 1.2, 3.2, 4.6], "r²SCAN+rVV10": [-0.97, 1.11, 1.4, 3.4, 4.8], "optB88-vdW": [-0.72, 1.21, 0.3, 2.5, 4.0], "RPBE": [-0.74, 1.21, 0.4, 2.5, 4.1], "bonds_at_the_saddle": "C–C 1.92 Å", "log10_prefactor": 13.1}, {"step": "CH* → C* + H*", "times": "2", "rev-vdW-DF2": [-0.2, 0.64, 7.6, 8.6, 9.3], "r²SCAN+rVV10": [-0.31, 0.61, 8.0, 9.0, 9.6], "optB88-vdW": [-0.14, 0.74, 6.7, 7.8, 8.7], "RPBE": [-0.11, 0.73, 6.7, 7.9, 8.7], "bonds_at_the_saddle": "C–H 1.39 Å", "log10_prefactor": 14.3}, {"step": "2 H* → H2*, with no saddle by assumption", "times": "4", "note": "Many starts of H2* fell apart as they relaxed on the learned potential PET-MAD, so the simulation lets it split and rejoin with no saddle, beside any path that has one. DFT didn't test that.", "reaction_energy_eV": {"rev-vdW-DF2": 0.99, "r²SCAN+rVV10": 1.2, "optB88-vdW": 0.89, "RPBE": 0.8}}, {"step": "H2* → H2(g)", "times": "4", "rev-vdW-DF2": [0.05, 0.05, 11.3, 11.2, 11.2], "r²SCAN+rVV10": [0.08, 0.08, 11.0, 11.0, 11.0], "optB88-vdW": [0.07, 0.07, 11.1, 11.1, 11.1], "RPBE": [-0.05, 0.0, 12.4, 12.1, 11.9], "log10_prefactor": 11.7}, {"step": "Rh* → Rh(s)", "values": "as above"}]}, "by_thermodynamics": {"about": "Each reactant's most favourable overall reaction by itself or with the film, whatever its rate, among the calculated solids and this network's gases, by rev-vdW-DF2's free energy at 300 °C.", "Rh(CH2CHCHCH2)Cp": {"reaction": "Rh(CH2CHCHCH2)Cp(g) → Rh(s) + 25/4 C(s) + 11/4 CH4(g)", "electronic energy, and free energy at 200, 300 and 400 °C with each gas at 1 bar, in eV": {"rev-vdW-DF2": [-4.74, -5.7, -5.88, -6.05], "r²SCAN+rVV10": [-4.87, -5.83, -6.01, -6.18], "optB88-vdW": [-4.88, -5.84, -6.02, -6.19], "RPBE": [-3.77, -4.73, -4.91, -5.08]}, "agreement": "The functionals agree on the sign at 300 °C, where they differ by up to 1.11 eV, or 19% of its mean size."}, "CH3OH": {"reaction": "CH3OH(g) → 1/4 CO2(g) + 3/4 CH4(g) + 1/2 H2O(g)", "electronic energy, and free energy at 200, 300 and 400 °C with each gas at 1 bar, in eV": {"rev-vdW-DF2": [-0.99, -1.04, -1.09], "r²SCAN+rVV10": [-0.7, -1.01, -1.06, -1.11], "optB88-vdW": [-0.99, -1.04, -1.1], "RPBE": [-0.78, -1.09, -1.15, -1.2]}}}, "decomposition_in_the_gas": {"method": "Single points in Gaussian bases in our DFT code, on PBE0-D3(BJ) structures, for the single steps that a search with the learned potential OrbMol-v2 found likeliest. Saddles have transition-state theory's rates, and bonds that break without one a ceiling, from rejoining at every collision. The rates are for 10 Pa of the vapour in 100 Pa of N2, and are forward ones alone, so less is lost where the products rejoin. Surfaces, chains and routes of several steps aren't counted, and can be far faster. Against 5 measured rates of silanes' and aluminium alkyls' eliminations at high pressure, the rates were off by a mean factor of 18.1 in ωB97M-V, 19.8 in PBE0-D3(BJ) and 86.0 in r²SCAN-D4. As free-energy barriers, in ωB97M-V, 8 differences between them of over 0.2 eV (0.68 on average) were 29% off, and 100% had the right sign. So ωB97M-V missed our pass mark (tenfold, with differences under 50% off and 85% right in sign). No transition metal's rate was checked, nor the slowing at low pressure. These rates aren't in the simulation.", "Rh(CH2CHCHCH2)Cp": {"fastest_at_400_°C": "Rh(CH2CHCHCH2)Cp → RhCp + CH2CHCHCH2", "doubts": ["Some of these results are doubtful; see the notes after them."], "log10 of a ceiling on the calculated channels' forward rate per second at 200, 300 and 400 °C": {"ωB97M-V": [-13.3, -7.4, -3.3], "PBE0-D3(BJ)": [-15.5, -9.2, -4.9], "r²SCAN-D4": [-17.8, -11.2, -6.5], "ωB97M(2)": [-20.0, -13.0, -8.1], "CCSD(T)": [-18.4, -11.7, -6.9]}, "notes_on_the_results": {"doubts": ["The fastest channel, Rh(CH2CHCHCH2)Cp → RhCp + CH2CHCHCH2, needs a change of spin, so its real rate may be lower by many powers of ten.", "ωB97M-V's energy of Rh(CH2CHCHCH2)Cp → RhCp + CH2CHCHCH2 is 47 kJ/mol below CCSD(T)'s 361 (both electronic), so the main value is unsure."]}}, "CH3OH": {"fastest_at_400_°C": "CH3OH → CH3 + OH", "log10 of a ceiling on the calculated channels' forward rate per second at 200, 300 and 400 °C": {"ωB97M-V": [-27.2, -20.1, -15.0], "PBE0-D3(BJ)": [-26.3, -19.3, -14.4], "r²SCAN-D4": [-24.5, -17.9, -13.2], "ωB97M(2)": [-27.5, -20.3, -15.2], "CCSD(T)": [-26.8, -19.7, -14.8]}}}}, "simulated_growth": {"about": "Simulated every 25 °C. Growth is the metal's atoms a nm² in the last cycle, and counts from 0.15. It's unlimited, as in chemical vapour deposition, if it's over 30 or if a dose of the precursor by itself still deposits over a quarter as much after 200 to 1,900 s of it, on the shared steps, which lack any traps or routes that this cycle's add. That deposit may then still be changing, by tenfold or more. What one reactant deposits otherwise is named at about that share, and etching is a net loss of the metal. Such rates assume an endless supply of gas. Self-limited growth needn't be saturated, since the cycle may clear the residues that stop a reactant by itself. A window is where growth is self-limited, the metal's share of the deposit is within 9 at.% of the film's, the precursor doesn't go on depositing with its residues, and no foreign solid is named. One is named only if it's favoured at the end of every dose (in unlimited growth, of the precursor's), among the elements and the incomplete set of compounds, nearly all binary, that were calculated. The face also has to hold over one atom a nm² of each of its foreign elements, even if only in whole ligands, so a solid may be favoured within a window too. Of several, the one that gains most for each of its atoms is named, though another may be more stable. All four functionals put every checked deposition from a halide, a carbonyl or RuO4 too far uphill, by about half of its enthalpy's mean size, so a lack of growth, or etching, may be false even where they agree.", "doubt": "As the precursor lands, a ligand already lets go of much of its hold on the metal, so its binding includes that, and its first barriers aren't those of the whole molecule. Whether a search finds such a form is partly chance, and can make similar precursors' binding differ by over 2 eV. The precursor's carbon has no sink in the model's main runs, so any that stays shuts the face, and limits the growth by assumption. A lack of deposition by the precursor alone, or a window's upper end, is therefore no sign that it's stable. In the other limit, if its carbon can also become graphite with no barrier, which may be too easy, the precursor alone first goes on depositing at 275 °C in rev-vdW-DF2. Only bare C atoms and chains become graphite, so any other fragments can jam the face, and delay that by over 100 K. Near or below the simulated amounts of C*, DFT's layers rebuild the face or react, so their saturation is unsure, and a real face may go on reacting.", "rev-vdW-DF2": {"outcomes": {"50 to 650 °C": "no growth of Rh, with solid C favoured"}, "°C": [100, 150, 200, 250, 300, 350, 400], "Rh in a cycle": [0, 0, 0, 0, 0, 0, 0], "Rh from the precursor alone, with no sink for its carbon": [0, 0, 0, 0, 0, 0, 0], "Rh from the precursor alone, if its residues can form solids, and its carbon graphite, with no barrier": [0, 0.022, 0.022, 0, 4.9, 4.5, 9.4], "still_changing_in_the_last_cycle": "50 °C", "C left in broken ligands by its first dose": [13, 17, 17, 16, 14, 14, 14], "at_400_°C_where_the_cycles_give_no_growth": {"left_on_each_nm2": {"C*": 13}}}, "r²SCAN+rVV10": {"outcomes": {"50 to 650 °C": "no growth of Rh, with solid C favoured"}, "°C": [100, 150, 200, 250, 300, 350, 400], "Rh in a cycle": [0, 0, 0, 0, 0, 0, 0], "Rh from the precursor alone, with no sink for its carbon": [0, 0, 0, 0, 0, 0, 0], "Rh from the precursor alone, if its residues can form solids, and its carbon graphite, with no barrier": [0, 0, 0, 0, 0, 3.8, 5.1], "C left in broken ligands by its first dose": [14, 17, 16, 16, 15, 14, 14], "at_400_°C_where_the_cycles_give_no_growth": {"left_on_each_nm2": {"C*": 13, "CCHCHCHC*": 0.21}}}, "optB88-vdW": {"outcomes": {"50 to 650 °C": "no growth of Rh, with solid C favoured"}, "°C": [100, 150, 200, 250, 300, 350, 400], "Rh in a cycle": [0, 0, 0, 0, 0, 0, 0], "Rh from the precursor alone, with no sink for its carbon": [0, 0, 0, 0, 0, 0, 0], "Rh from the precursor alone, if its residues can form solids, and its carbon graphite, with no barrier": [0, 0, 0.72, 3.0, 4.2, 4.9, 14], "C left in broken ligands by its first dose": [7.3, 17, 17, 16, 16, 15, 14], "at_400_°C_where_the_cycles_give_no_growth": {"left_on_each_nm2": {"C*": 12}, "most_limiting_step": "C2H2* → C2H2(g), in the dose and purge of CH3OH. Its barrier on the bare face is 3.20 eV. Made ten times faster both ways, it raises the growth a few cycles later from 8.8e-06 to 0.0028, the most of 35 tried that pile up no residue. Over the last 20 of 200 more cycles the mean growth is 0.003 with that haste, and 0.00051 without."}}, "RPBE": {"outcomes": {"50 to 650 °C": "no growth of Rh, with solid C favoured"}, "°C": [100, 150, 200, 250, 300, 350, 400], "Rh in a cycle": [0, 0, 0, 0, 0, 0, 0], "Rh from the precursor alone, with no sink for its carbon": [0.013, 0, 0, 0, 0, 0, 0], "Rh from the precursor alone, if its residues can form solids, and its carbon graphite, with no barrier": [0.007, 0.0064, 0.4, 1.1, 0.86, 0.62, 0.47], "C left in broken ligands by its first dose": [9.1, 12, 11, 9.7, 7.9, 6.9, 6.8], "at_400_°C_where_the_cycles_give_no_growth": {"left_on_each_nm2": {"C*": 6.9}, "most_limiting_step": "The face is still slowly filling with C, of which the doses remove less than they bring."}}, "rev-vdW-DF2, if every adsorbate crowds every other": {"50 to 650 °C": "no growth of Rh, with solid C favoured"}}, "one_simulated_cycle": {"about": "Cycle 100 of rev-vdW-DF2's simulation at 400 °C, on each nm². Only the largest amounts are given.", "doses": [{"dose": "Rh(CH2CHCHCH2)Cp", "gases_given_off_less_taken_up": {}, "left_after_its_purge": {"C*": 13}}, {"dose": "CH3OH", "gases_given_off_less_taken_up": {"CH3OH(g)": -0.013, "HCHO(g)": 0.011, "H2(g)": 0.011}, "left_after_its_purge": {"C*": 13}}]}, "simulated_window_up_to_400_°C": {"rev-vdW-DF2": "none", "r²SCAN+rVV10": "none", "optB88-vdW": "none", "RPBE": "none", "agreement": "No functional has one.", "rev-vdW-DF2, if every adsorbate crowds every other": "none"}}